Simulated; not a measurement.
{"formula": "Ca2Pd3PtAl4", "space_group": "P-4m2", "property": "Bader charges", "method": {"name": "r²SCAN, with Bader's analysis of the density", "program": "our DFT code", "known_error": "In our tests on over 100 crystals, our DFT code's and VASP's mean charges of an element differed by 0.01 e in the median, and by about 0.3 e at most, in perchlorates, where our DFT code's match a calculation with all the electrons."}, "notes": ["Sites are numbered by element in the order of the structure's list, and are given only where an element's atoms differ by 0.05 e or more.", "A Bader charge is not an oxidation state: in a salt it's usually smaller, and in an alloy it also counts how the atoms share the space.", "Our own script averages the atoms' charges, and gives any maximum of the density on a bond between two like atoms of a non-metal or metalloid to those atoms.", "Electrons between the atoms, as in an electride, count as an atom's unless the density has a maximum there.", "The values leave out spin–orbit coupling."], "values": {"mean_charges_e": {"Ca": 1.44, "Pd": -2.31, "Pt": -2.3, "Al": 1.59}, "charges_of_unlike_sites_e": {"Pd1": -1.47, "Pd2": -2.73, "Al1": 1.46, "Al2": 1.47, "Al3": 1.71}, "mean_basin_volumes_Å3": {"Ca": 13.8, "Pd": 31.1, "Pt": 30.2, "Al": 9.4}}, "structure": {"cell": {"a": 4.334, "c": 10.031}, "sites": [["Ca", "2g", 0, 0.5, 0.2438], ["Pd", "1a", 0, 0, 0], ["Pd", "2g", 0, 0.5, 0.6311], ["Pt", "1b", 0.5, 0.5, 0], ["Al", "1c", 0.5, 0.5, 0.5], ["Al", "1d", 0, 0, 0.5], ["Al", "2g", 0, 0.5, 0.8778]], "relaxed_in": "r²SCAN", "starting_structure": "a calculated one from the Alexandria database"}, "ground_state": {"method": "r²SCAN", "program": "our DFT code", "energy_above_hull_meV_per_atom": 44, "magnetic_order": "none"}, "run_times": {"this_property": ["Our DFT code, r²SCAN single point with Bader charges (10 atoms, 486 k-points): 41 s on 4 vCPUs (AMD EPYC)."]}}